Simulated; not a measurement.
{"formula": "MoFeB", "space_group": "Cmcm", "property": "altermagnetism and spin splitting", "method": {"name": "r²SCAN", "program": "dft", "known_error": "Its classing of a given order agreed with a second analysis for all 137 antiferromagnets in our tests, so it is as sure as the calculated order and structure."}, "notes": ["The remaining notes are on the crystal's structure and ground state.", "r²SCAN puts the magnetic metals Cr, Fe and Co too low in energy beside many of their compounds, so one that has been made can seem unstable, most of all where that element is among its competing phases.", "r²SCAN can give a metal moments that are too large, or that the real one lacks, and can choose the wrong order."], "caution": "The crystal's structure or ground state is in some doubt; see the notes after the results.", "structure": {"cell": {"a": 3.099, "b": 13.837, "c": 3.03}, "sites": [["Mo", "4c", 0, 0.0897, 0.25], ["Fe", "4c", 0, 0.2955, 0.25], ["B", "4c", 0, 0.4643, 0.25]], "relaxed_in": "r²SCAN", "starting_structure": "a calculated one from the Alexandria database"}, "values": {"is_altermagnet": false, "largest_spin_moment_within_a_sphere_μB": 2.65}, "ground_state": {"method": "r²SCAN", "program": "dft", "energy_above_hull_meV_per_atom": 54, "magnetic_order": "antiferromagnetic", "kind_of_order_is_decided_in_this_method": false}, "notes_on_the_results": {"notes": ["In the calculated order, spins are parallel out to 5.05 Å, and opposed in all of the Fe–Fe pairs at 5.86 Å and in none at 6.06 Å. The real crystal's pattern can be another.", "It isn't an altermagnet, since a translation takes one spin's atoms to the other's, which makes the two spins' bands the same at every k-point. None of the orders that were searched is one.", "The remaining notes are on the crystal's structure and ground state.", "Another structure of this formula, one built by analogy with a form of WFeB, in space group Pnma, lies 10 meV per atom below the crystal.", "The magnetic order is undecided, since the lowest states are too close to rank with confidence."]}}